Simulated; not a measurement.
{"formula": "K2Cd2O3", "space_group": "P2_1/c", "property": "quasiparticle band gap", "method": {"name": "G₀W₀ from r²SCAN with the DFT code's correction for the incomplete basis, without phonons or spin–orbit coupling, but for the values that name the coupling", "program": "The DFT code, with the basis correction from", "known_error": "In our tests on 12 compounds of Cd, G₀W₀ from r²SCAN with the basis correction and the self-energy's diagonal alone missed 12 measured band gaps by 0.1 eV on average (by 4% in the median) and by 0.3 at worst, and was too wide in 5 and too narrow in 7. Spin–orbit coupling was included in those tests. No compound in those tests contains O, or has a measured gap over 2.58 eV, so the error may be larger here."}, "notes": ["For the gap with spin–orbit coupling, each band edge is moved as the coupling moves it in r²SCAN.", "Excitons absorb light below this gap: by some tens of meV in a covalent semiconductor, by up to several tenths of an eV in an oxide, and by 1 to 4 eV where molecular ions or separate groups, such as NO₂⁻ or VO₄³⁻, hold them."], "structure": {"cell": {"a": 6.423, "b": 6.629, "c": 6.768, "beta": 117.88}, "sites": [["K", "4e", 0.1596, 0.1546, 0.4118], ["Cd", "4e", 0.3386, 0.6262, 0.5773], ["O", "2a", 0, 0, 0], ["O", "4e", 0.3704, 0.5986, 0.2626]], "relaxed_in": "r²SCAN", "starting_structure": "a measured one from the Crystallography Open Database"}, "values": {"band_gap_eV": 2.29, "gap_type": "direct", "valence_top_at": "Γ", "conduction_bottom_at": "Γ", "least_direct_gap_eV": 2.29, "numerical_error_eV": 0.25, "quasiparticle_weight_at_valence_top": 0.72, "quasiparticle_weight_at_conduction_bottom": 0.8, "gap_between_the_same_states_in_r²SCAN_eV": 1.07, "gap_between_the_same_states_with_bare_exchange_eV": 8.6, "band_gap_with_spin_orbit_eV": 2.29, "least_direct_gap_with_spin_orbit_eV": 2.29}, "ground_state": {"method": "r²SCAN", "program": "dft", "energy_above_hull_meV_per_atom": 0, "band_gap_eV": 1.07, "magnetic_order": "none"}, "notes_on_the_results": {"notes": ["On 64 k-points, with the screening and the empty bands cut off at 100 eV, G₀W₀'s gap is an unconverged 1.67 eV between the final edge states. Extrapolating the mesh, from 32 and 64 points, changes that by +0.02 eV. The DFT code's own correction for the incomplete basis, taken from two further runs on that finer mesh, one without it and one with it and with the program's own choice of bands and screening cutoff, changes it by +0.60 eV. The numerical error is about ±0.25 eV, mostly from the basis. The basis's share of that error isn't measured for this crystal, but is taken as 40% of the correction, and at least 0.25 eV.", "G₀W₀ more than doubles r²SCAN's gap, so it depends more than usual on that start. In our tests on 14 such crystals (with an extrapolated basis), a start from HSE06 gave 0.1 to 1.3 eV more, with a median of 0.45.", "The compact d levels of Cd converge very slowly with the basis in GW, so where they form a band edge, the gap rests on the DFT code's correction for that basis, and may be off by a few tenths of an eV. Its accuracy isn't established for Cd, where the error may be larger.", "Spin–orbit coupling changes r²SCAN's gap by under 0.02 eV.", "As is usual, this G₀W₀ takes only the self-energy's diagonal, and linearises the quasiparticle equation. The weights Z are from the runs without the basis correction.", "The DFT code gives the quasiparticle levels and their correction for the basis, and our own scripts extrapolate them in k-points and interpolate them onto a denser mesh of k-points."]}, "run_times": {"this_property": ["G₀W₀@r²SCAN quasiparticle energies with their ground state (14 atoms, 12 k-points, 654 bands, 100 eV screening cutoff): 33 s on 4 vCPUs (Intel Xeon).", "G₀W₀@r²SCAN quasiparticle energies with their ground state (14 atoms, 32 k-points, 654 bands, 100 eV screening cutoff): 27 s on 16 vCPUs (Intel Xeon).", "G₀W₀@r²SCAN quasiparticle energies with their ground state (14 atoms, 64 k-points, 654 bands, 100 eV screening cutoff): 59 s on 60 vCPUs (Intel Xeon).", "r²SCAN single point with band energies, 2 runs (14 atoms, 36 k-points): 16 s (bands at 18 k-points) and 18 s (bands at 12 k-points) on 4 vCPUs (Intel Xeon 6975P-C).", "G₀W₀@r²SCAN quasiparticle energies without the basis correction, with their ground state (14 atoms, 64 k-points, 654 bands, 100 eV screening cutoff): 3.7 min on 4 vCPUs (Intel Xeon).", "G₀W₀@r²SCAN quasiparticle energies with the basis correction, with their ground state (14 atoms, 64 k-points, 410 bands, 100 eV screening cutoff): 3.5 min on 4 vCPUs (Intel Xeon).", "r²SCAN+SOC single point with band energies (14 atoms, 36 k-points, with a search for the band edges over many further k-points): 3 s on one H100 GPU.", "Together these used 99 vCPU-minutes and 3 s of an H100."]}}